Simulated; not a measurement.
{"formula": "Sr3Nb4O12", "space_group": "Im-3", "property": "plasma frequency and Fermi velocity", "method": {"name": "r²SCAN", "program": "The DFT code and BoltzTraP2 26.3.1", "known_error": "In our tests on 28 metals, its plasma frequencies missed the measured ones by 13% in the median and were mostly too high, most of all in the magnets Fe and FeSn, at 1.7 and 2.6 times the measured."}, "notes": ["BoltzTraP2 interpolated the bands from 117 irreducible k-points. The sums over the Fermi surface are at 300 K, without spin–orbit coupling. The plasma frequency is Drude's, unscreened. All electrons are taken to have one mean free path λ, which isn't calculated. Correlations that make electrons heavier are left out."], "structure": {"cell": {"a": 7.994}, "sites": [["Sr", "6b", 0, 0.5, 0.5], ["Nb", "8c", 0.25, 0.25, 0.25], ["O", "24g", 0, 0.2458, 0.2661]], "relaxed_in": "r²SCAN", "starting_structure": "a calculated one from the Alexandria database"}, "values": {"plasma_frequency_eV": 3.69, "rms_fermi_velocity_1e5_m_per_s": 5.96, "resistivity_times_mean_free_path_1e-16_ohm_m2": 21.6}, "ground_state": {"method": "r²SCAN", "program": "dft", "energy_above_hull_meV_per_atom": 2, "magnetic_order": "none"}, "notes_on_the_results": {"notes": ["On their own k-mesh, these sums have 0.20 states per eV and atom at the Fermi level."]}, "run_times": {"this_property": ["r²SCAN single point with band energies (19 atoms, 6×6×6 k-mesh, bands at 23 k-points): 17 s on 4 vCPUs (AMD EPYC).", "r²SCAN single point with band energies, 4 runs (19 atoms, 6×6×6 k-mesh): from 10 s (bands at 57 k-points) to 25 s (bands at 320 k-points) on 16 vCPUs (AMD EPYC), summing to 70 s.", "BoltzTraP2, band interpolation and Boltzmann transport, 3 runs (19 atoms, 3 bands): from 3 s (117 irreducible k-points) to 6 s (57 irreducible k-points) on 4 vCPUs (Intel Xeon), summing to 15 s.", "Together these used 21 vCPU-minutes."]}}